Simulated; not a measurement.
{"formula": "Ni3Zn", "space_group": "Cmmm", "property": "relaxed structure and formation energy", "method": {"name": "r²SCAN", "program": "dft", "known_error": "On magnetic metals in our tests, it missed measured formation enthalpies by 0.08 eV per atom and volumes by 2% on average. Its competing phases and elements may have used any of our builds. Put on one zero, their energies agreed within 0.13 meV per atom in nine of ten, but about one magnetic run in fifty ended in another state."}, "notes": ["A learned potential took the relaxation's first steps, and DFT finished it. No distortion of lower symmetry was looked for, except any that an order of spins or orbitals brings, so the crystal may be unstable against one.", "The hull is built from a list of measured and predicted phases of these elements, in the same method. Most of those were relaxed by a learned potential and then loosely by DFT, which in a few left the potential's cell as it was.", "In our tests the cohesive energies of 22 transition metals missed by 0.4 eV per atom on average, and a compound carries its elements' errors in proportion.", "The states at the Fermi level are averaged over about 0.1 eV.", "A label such as Ni1 counts that element's sites, in the structure's order.", "The formation energy is relative to ferromagnetic fcc Ni and hcp Zn.", "r²SCAN can give a metal moments that are too large, or that the real one lacks, and can choose the wrong order."], "structure": {"cell": {"a": 5.068, "b": 6.868, "c": 2.528}, "sites": [["Ni", "2a", 0, 0, 0], ["Ni", "4f", 0.25, 0.25, 0.5], ["Zn", "2b", 0.5, 0, 0]], "relaxed_in": "r²SCAN", "before_relaxation": {"source": "a calculated one from the Alexandria database", "space_group": "Cmmm", "cell": {"a": 5.123, "b": 6.969, "c": 2.56}, "sites": [["Ni", "2a", 0, 0, 0], ["Ni", "4f", 0.25, 0.25, 0.5], ["Zn", "2b", 0.5, 0, 0]]}}, "values": {"formation_energy_eV_per_atom": -0.098, "energy_above_hull_meV_per_atom": 29, "cohesive_energy_eV_per_atom": 3.96, "band_gap_eV": 0.0, "states_at_fermi_level_per_eV_per_atom": 0.76, "unenhanced_sommerfeld_coefficient_mJ_per_K2_per_mol_of_atoms": 1.8, "density_g_per_cm3": 9.11, "volume_Å3_per_atom": 11.0, "magnetic_order": "ferromagnetic", "kind_of_order_is_decided_in_this_method": true, "net_moment_μB_per_formula_unit": 1.38, "dimensions_of_bonding": 3, "is_polar": false, "nearest_neighbours_Å": {"Ni–Ni": 2.48, "Ni–Zn": 2.48}, "neighbours": {"Ni1": "10 Ni (8 at 2.48 and 2 at 2.53 Å) and 2 Zn at 2.53 Å [cuboctahedron]", "Ni2": "8 Ni (4 at 2.48 and 4 at 2.53 Å) and 4 Zn at 2.48 Å [cuboctahedron]", "Zn": "10 Ni (8 at 2.48 and 2 at 2.53 Å) and 2 Zn at 2.53 Å [cuboctahedron]"}, "lowest_mixture_of_other_formulas": [{"formula": "NiZn", "space_group": "P4/mmm", "share_of_atoms": 0.5, "formation_energy_eV_per_atom": -0.254, "structure_is_from": "the Materials Project"}, {"formula": "Ni", "share_of_atoms": 0.5}], "energy_above_that_mixture_meV_per_atom": 29}, "notes_on_the_results": {"notes": ["Another structure of this formula, one from the Materials Project in space group I4/mmm, lies 9 meV per atom below the crystal. That structure has a formation energy of −0.107 eV per atom and 11.0 Å³ per atom, and is listed with 4 atoms in its primitive cell. On its own mesh of k-points, that structure's gap is zero in r²SCAN."]}, "run_times": {"relaxation_and_ground_state": ["The learned potential PET-OMat, first guess at the structure, which DFT may not use (4 atoms): 7 s on 4 vCPUs (AMD EPYC).", "r²SCAN single point, 11 runs: from 9 s (4 atoms, 224 k-points, spin-polarised) to 35 s (8 atoms, 480 k-points, spin-polarised, light settings) on 4 vCPUs (Intel Xeon), summing to 3.9 min.", "r²SCAN single point, 3 runs (8 atoms, spin-polarised, light settings): from 13 s (8×8×8 k-mesh) to 16 s (480 k-points) on 16 vCPUs (Intel Xeon), summing to 42 s.", "r²SCAN relaxation, 3 runs (4 atoms, spin-polarised): from 14 s (864 k-points, 6 steps) to 34 s (4,732 k-points, 5 steps) on 16 vCPUs (Intel Xeon), summing to 76 s.", "r²SCAN single point (8 atoms, 2,400 k-points, spin-polarised): 2.0 min on 16 vCPUs (Intel Xeon).", "r²SCAN relaxation (8 atoms, 2,400 k-points, spin-polarised, 5 steps): 7.2 min on 16 vCPUs (Intel Xeon).", "r²SCAN single point with band energies (4 atoms, 4,800 k-points, bands at 708 k-points, spin-polarised): 48 s on 16 vCPUs (Intel Xeon).", "Together these used 3.5 vCPU-hours."]}}